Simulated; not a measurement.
{"formula": "Ag2AuSb", "space_group": "P4/mmm", "property": "Mössbauer parameters", "of": {"nucleus": "197Au"}, "method": {"name": "r²SCAN", "program": "dft", "known_error": "Those of linear gold(I) were 11 to 38% too small, and those of square-planar gold(III) up to 1.9 mm/s off, most of all where the measured one is near zero."}, "notes": ["Spin–orbit coupling is left out, which can move the gradients at and beside Au and Sb. In our tests it moved some heavy elements' by next to nothing, and Bi's in Bi₂Se₃ by over half."], "structure": {"cell": {"a": 4.209, "c": 4.361}, "sites": [["Ag", "2e", 0, 0.5, 0.5], ["Au", "1a", 0, 0, 0], ["Sb", "1c", 0.5, 0.5, 0]], "relaxed_in": "r²SCAN", "starting_structure": "a calculated one from the Alexandria database"}, "values": {"sites": {"Au": {"isomer_shift_mm_per_s": null, "quadrupole_splitting_mm_per_s": -0.14, "Vzz_1e21_V_per_m2": -1.28, "asymmetry": 0, "Vzz_axis": "along c"}}}, "ground_state": {"method": "r²SCAN", "program": "dft", "energy_above_hull_meV_per_atom": 94, "magnetic_order": "none"}, "notes_on_the_results": {"notes": ["The parameters are for atoms at rest. Velocities are for the γ ray of 77.3 keV. The splitting has the sign of eQVzz, for the ground level's tabulated quadrupole moment Q of +547 mb (Stone, IAEA, INDC(NDS)-0833, 2021).", "At Au the isomer shift comes out as +0.89 mm/s.", "By Löwdin's projections in the DFT code, Au's d orbitals hold 9.75 electrons, and dxy + dx²−y² − (dxz + dyz)/2 − dz² is −0.04, with z along the axis of Vzz. These counts move charge from anions to cations, so they compare only between sites with like neighbours, and to about 0.03 electron. A positive imbalance makes Vzz more positive, but uneven p orbitals, which aren't counted, often outweigh it.", "The isomer shift is against a source in Pt, from the density at the nucleus by a straight line that is fitted to the measured shifts of 12 sites. It misses those by nearly a fifth of their range, so the shift isn't given as a value."]}, "run_times": {"this_property": ["r²SCAN single point with electric field gradients (4 atoms, 12,996 k-points): 93 s on 4 vCPUs (Intel Xeon).", "r²SCAN single point with electric field gradients on a coarser k-mesh as a check (4 atoms, 5,096 k-points): 54 s on 4 vCPUs (Intel Xeon).", "r²SCAN single point (4 atoms, 2,662 k-points): 27 s on 4 vCPUs (AMD EPYC).", "Together these used 12 vCPU-minutes."]}}